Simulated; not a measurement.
{"material": "amorphous SiO₂/largely crystalline HfO₂ with an oxide layer of 75% Ga and 25% Pr", "family": "dipole layers between amorphous silica and largely crystalline hafnia", "design": {"dopant": "Ga", "codopant": "Pr", "share": 25}, "added_cations_1e14_per_cm2": {"Ga": 5.44, "Pr": 1.81}, "method": "Learned potentials made this structure. NEP89 quenched the two films, and PET-MAD relaxed them, and then, with every mass set to 25 u, melted the middle of the stack at 5000 K, held it at 3200 K for 4.5 ps, cooled it to 1400 K in 9 ps and then to 100 K, and relaxed it. r²SCAN in our DFT code at 500 eV (PAW, Γ point, dipole correction) then relaxed it for up to 12 steps, towards 0.12 eV/Å. Atoms tagged 0 stayed where the potentials put them, and those tagged 2 moved as one body. The undoped stacks' and crystalline oxides' values were calculated beforehand in our DFT code, with the same PAW files. A threshold shift is the vacuum step of a blank, which is the same stack with a layer of HfO₂, less this stack's. The learned potential is poor for open 4f shells, so it melted La in place of Pr, and only the DFT relaxation tells the two apart. There Pr is trivalent, with its 4f electrons held in the core, so their levels are left out of the gap.", "check_against_measurements": "This method missed its check: for six elements, differences between mean shifts were 0.32 V off, where 0.25 was allowed and predicting no change gives 0.44. That supports a large change's direction, and not its size. The other quantities are unchecked. No measured shift was compared for Ga. No measured shift was compared for Pr.", "limits": "There is no silicon channel, gate metal or fixed charge, and the layer was put at the interface by hand. The potentials have no explicit long-range electrostatics. PET-MAD's energies favour large dipoles more than r²SCAN's do, so it probably exaggerates differences between layers. The slab's free faces can set its gap. The melt's height is fixed by an assumed volume for each oxide, which the added thickness mostly repeats.", "note": "This is one small glass. Its step scatters from glass to glass by 0.6 to 1.2 V, depending on the layer, so only the mean of many is a prediction. A state's shares are as our DFT code divides it among the atoms, and another division would give other shares.", "caution": "Some of these results are doubtful; see the notes after them.", "zero_of_the_shifts": "The blank only adds HfO₂ to HfO₂, which should shift nothing, yet its vacuum step lies 0.26 ± 0.05 V from that of the stack with no layer, for an unknown cause. So the zero of these shifts is unsure by about that much, and those from the blank were mostly more negative than the measured ones. This layer's mean shift is negative from the blank and positive from the stack with no layer, so the calculation doesn't show which way it moves a threshold.", "threshold_shift_of_all_cells_V": {"mean": -0.034, "standard_error": 0.068, "cells": 127, "mean_from_the_stack_with_no_layer": 0.227}, "r2SCAN": {"vacuum_step_hafnia_less_silica_eV": -2.321, "slab_gap_eV": 3.373, "highest_filled_state_shares": {"Si": 0.0, "O": 0.95, "Hf": 0.01, "Pr": 0.02, "Ga": 0.03}, "lowest_empty_state_shares": {"Si": 0.0, "O": 0.47, "Hf": 0.53, "Pr": 0.0, "Ga": 0.0}, "threshold_shift_V": 0.848, "largest_force_left_eV_per_angstrom": 0.478, "dopants": {"Ga": {"effective_coordination_number": 4.14, "oxygen_bond_angstrom": 1.881, "share_of_its_oxygens_on_Si": 0.29, "share_of_its_oxygens_on_Hf": 0.57}, "Pr": {"effective_coordination_number": 6.11, "oxygen_bond_angstrom": 2.46, "share_of_its_oxygens_on_Si": 0.15, "share_of_its_oxygens_on_Hf": 0.69}}, "Si_O_Si_bridges": 45, "oxygens_on_one_Si": 6, "O_O_bonds": 0}, "structure_from_the_learned_potentials": {"cell_angstrom": [10.5, 10.5, 29.0], "elements": "Si Si O O O O O Si O O Si O O O Si O O O Si O O Si Si O O O O Si O O O O Si O Si O Si O Si O O O O O Si O Si Si Si O O Si Si O O O O O O Si O O O O O Si O Si Si O Si O O O O Hf O Hf Hf Hf O O O O O O Hf Hf Hf O O O Hf Hf Hf O O O O O Hf O O O O Hf Hf O O Hf O Hf O O O Hf Hf O O O Hf Hf O O Hf O Hf Hf O Hf O Hf O O O O O O O O O O O O O O Pr Ga Ga O O O Ga O O O Ga Pr Ga Ga O O O O", "tags": "00011101010000001100100100011011000111101101111110000000010110110001011022212212211211211212211211212222111122221212121212111122212211111111222211111111111111111111", "positions_angstrom": [[7.484, 8.54, 6.37], [7.099, 0.85, 6.359], [1.597, 6.34, 6.028], [5.62, 0.425, 12.154], [5.259, 4.51, 12.38], [8.3, 0.657, 11.566], [4.735, 9.194, 9.037], [3.472, 8.257, 11.849], [6.748, 2.186, 5.492], [0.492, 0.61, 10.974], [2.865, 2.581, 6.495], [6.34, 3.605, 7.603], [8.898, 7.745, 6.417], [1.711, 3.65, 6.058], [1.023, 4.974, 6.67], [5.766, 0.5, 7.258], [1.176, 4.706, 12.779], [8.916, 4.681, 12.757], [5.43, 6.338, 6.134], [4.28, 2.982, 5.855], [6.584, 2.587, 11.112], [6.027, 9.98, 8.509], [9.657, 0.68, 8.189], [10.142, 2.848, 11.643], [5.428, 6.012, 7.749], [2.886, 7.628, 7.985], [1.308, 4.886, 8.272], [5.642, 3.886, 10.963], [1.589, 6.14, 10.519], [9.919, 5.189, 6.478], [6.6, 0.342, 9.712], [10.269, 6.755, 12.313], [6.574, 5.019, 8.386], [10.076, 2.051, 8.983], [5.82, 3.424, 6.062], [1.754, 2.903, 10.253], [6.779, 0.994, 11.168], [3.473, 1.637, 13.338], [1.312, 6.18, 12.114], [6.456, 7.503, 5.704], [3.611, 1.156, 10.631], [9.719, 5.264, 10.256], [7.07, 8.876, 7.918], [4.952, 7.686, 11.949], [9.015, 5.855, 11.611], [6.479, 4.871, 9.973], [10.319, 3.774, 12.925], [3.996, 0.653, 12.176], [9.57, 10.286, 10.988], [3.097, 2.569, 8.095], [2.08, 8.963, 5.899], [1.762, 10.338, 6.729], [2.645, 7.499, 6.38], [8.332, 1.097, 7.379], [2.472, 10.2, 8.173], [7.482, 9.965, 5.558], [10.321, 6.966, 8.428], [2.757, 8.538, 10.418], [4.007, 6.961, 5.691], [0.512, 5.807, 9.364], [3.36, 9.693, 12.609], [2.395, 1.121, 5.974], [9.371, 10.059, 9.357], [4.286, 3.608, 10.129], [0.201, 0.15, 7.058], [9.241, 6.435, 7.307], [7.943, 5.784, 7.998], [0.376, 2.122, 10.423], [3.154, 8.936, 8.907], [9.767, 9.104, 11.99], [3.217, 2.495, 9.726], [5.884, 4.93, 5.406], [5.636, 4.318, 21.577], [5.638, 7.818, 21.571], [8.163, 0.824, 21.772], [7.932, 4.901, 18.403], [8.16, 7.822, 21.768], [4.379, 0.818, 23.155], [5.732, 0.978, 19.452], [9.629, 4.32, 23.167], [2.909, 7.815, 21.762], [6.907, 0.541, 17.589], [7.761, 6.009, 16.712], [0.388, 0.831, 21.573], [9.497, 8.031, 18.778], [8.14, 3.309, 16.972], [4.38, 4.316, 23.16], [9.478, 1.736, 19.991], [9.958, 7.173, 16.55], [5.669, 2.57, 23.534], [6.989, 9.62, 19.956], [0.385, 4.318, 21.584], [9.629, 7.821, 23.156], [8.703, 4.256, 15.268], [0.758, 4.429, 19.208], [3.23, 2.564, 23.589], [1.28, 7.787, 17.382], [4.576, 9.72, 18.858], [0.421, 9.573, 23.518], [7.328, 2.174, 19.971], [1.797, 9.569, 22.05], [0.387, 7.817, 21.573], [2.913, 0.821, 21.764], [3.23, 9.566, 23.576], [6.984, 3.387, 14.692], [0.883, 7.936, 19.325], [4.468, 4.286, 19.481], [5.98, 4.028, 18.223], [8.479, 6.076, 23.588], [9.632, 0.822, 23.158], [5.64, 0.828, 21.575], [1.793, 2.568, 22.063], [0.308, 8.244, 14.87], [5.669, 9.569, 23.522], [9.34, 3.654, 19.388], [7.045, 6.07, 22.06], [5.205, 9.946, 16.77], [8.161, 4.321, 21.78], [4.731, 1.606, 17.731], [3.231, 6.071, 23.586], [5.572, 7.78, 19.461], [7.048, 9.573, 22.059], [1.718, 9.605, 19.895], [9.55, 0.442, 18.623], [8.187, 9.457, 18.179], [1.058, 2.449, 19.817], [4.378, 7.815, 23.15], [1.793, 6.065, 22.062], [8.482, 9.572, 23.586], [6.216, 2.528, 16.528], [0.42, 6.073, 23.534], [7.045, 2.572, 22.065], [6.437, 8.286, 17.743], [5.438, 0.996, 15.381], [10.11, 3.142, 14.381], [5.231, 8.374, 15.547], [4.303, 6.311, 19.416], [8.51, 8.599, 16.376], [7.05, 6.181, 19.804], [10.112, 5.446, 17.886], [8.481, 2.571, 23.594], [5.669, 6.07, 23.527], [0.421, 2.568, 23.537], [2.91, 4.317, 21.778], [1.512, 6.102, 19.976], [7.734, 8.089, 13.926], [2.545, 1.067, 18.412], [5.564, 4.452, 14.154], [6.493, 7.196, 12.792], [2.437, 7.211, 12.704], [2.42, 2.323, 16.205], [6.177, 6.164, 14.338], [3.546, 1.304, 15.134], [7.707, 6.713, 11.505], [2.711, 4.091, 18.328], [2.574, 5.701, 15.727], [9.552, 8.228, 13.547], [2.664, 7.837, 15.323], [2.952, 4.086, 16.354], [6.919, 7.48, 15.654], [9.728, 5.908, 15.069], [3.227, 10.214, 16.234], [4.232, 2.351, 20.008], [4.693, 3.741, 15.66]]}, "structure_after_r2SCAN": {"cell_angstrom": [10.5, 10.5, 29.0], "elements": "Si Si O O O O O Si O O Si O O O Si O O O Si O O Si Si O O O O Si O O O O Si O Si O Si O Si O O O O O Si O Si Si Si O O Si Si O O O O O O Si O O O O O Si O Si Si O Si O O O O Hf O Hf Hf Hf O O O O O O Hf Hf Hf O O O Hf Hf Hf O O O O O Hf O O O O Hf Hf O O Hf O Hf O O O Hf Hf O O O Hf Hf O O Hf O Hf Hf O Hf O Hf O O O O O O O O O O O O O O Pr Ga Ga O O O Ga O O O Ga Pr Ga Ga O O O O", "tags": "00011101010000001100100100011011000111101101111110000000010110110001011022212212211211211212211211212222111122221212121212111122212211111111222211111111111111111111", "positions_angstrom": [[7.484, 8.54, 6.37], [7.099, 0.85, 6.359], [1.597, 6.34, 6.028], [5.558, 0.452, 12.134], [5.067, 4.756, 12.215], [8.249, 0.784, 11.53], [4.735, 9.194, 9.037], [3.475, 8.344, 11.803], [6.748, 2.186, 5.492], [0.416, 0.673, 11.026], [2.865, 2.581, 6.495], [6.34, 3.605, 7.603], [8.898, 7.745, 6.417], [1.711, 3.65, 6.058], [1.023, 4.974, 6.67], [5.766, 0.5, 7.258], [1.185, 4.821, 12.754], [8.891, 4.904, 12.64], [5.43, 6.338, 6.134], [4.28, 2.982, 5.855], [6.452, 2.656, 11.182], [6.027, 9.98, 8.509], [9.657, 0.68, 8.189], [10.139, 2.927, 11.724], [5.428, 6.012, 7.749], [2.886, 7.628, 7.985], [1.308, 4.886, 8.272], [5.557, 3.969, 10.913], [1.681, 6.148, 10.456], [9.919, 5.189, 6.478], [6.553, 0.386, 9.709], [10.36, 6.89, 12.114], [6.574, 5.019, 8.386], [10.076, 2.051, 8.983], [5.82, 3.424, 6.062], [1.722, 2.928, 10.266], [6.71, 1.068, 11.158], [3.347, 1.795, 13.139], [1.37, 6.261, 12.039], [6.456, 7.503, 5.704], [3.584, 1.152, 10.552], [9.759, 5.27, 10.204], [7.07, 8.876, 7.918], [4.974, 7.829, 11.851], [9.074, 6.045, 11.464], [6.489, 4.898, 9.969], [10.284, 3.967, 12.922], [3.944, 0.718, 12.107], [9.492, 10.364, 10.967], [3.097, 2.569, 8.095], [2.08, 8.963, 5.899], [1.762, 10.338, 6.729], [2.645, 7.499, 6.38], [8.332, 1.097, 7.379], [2.472, 10.2, 8.173], [7.482, 9.965, 5.558], [10.321, 6.966, 8.428], [2.708, 8.616, 10.412], [4.007, 6.961, 5.691], [0.557, 5.827, 9.342], [3.321, 9.758, 12.619], [2.395, 1.121, 5.974], [9.343, 10.08, 9.35], [4.24, 3.645, 10.06], [0.201, 0.15, 7.058], [9.241, 6.435, 7.307], [7.943, 5.784, 7.998], [0.327, 2.179, 10.461], [3.154, 8.936, 8.907], [9.615, 9.132, 11.903], [3.172, 2.516, 9.706], [5.884, 4.93, 5.406], [5.682, 4.958, 21.234], [5.684, 8.459, 21.227], [8.21, 1.465, 21.428], [7.9, 5.397, 18.11], [8.207, 8.463, 21.425], [4.425, 1.458, 22.811], [5.78, 1.568, 19.126], [9.675, 4.961, 22.823], [2.955, 8.455, 21.418], [6.931, 1.127, 17.256], [7.764, 6.6, 16.502], [0.435, 1.471, 21.23], [9.558, 8.639, 18.462], [8.054, 3.95, 16.636], [4.427, 4.956, 22.816], [9.538, 2.358, 19.664], [10.011, 7.788, 16.31], [5.715, 3.21, 23.191], [7.073, 10.242, 19.621], [0.431, 4.959, 21.24], [9.676, 8.462, 22.812], [8.43, 4.984, 14.891], [0.793, 5.056, 18.832], [3.276, 3.204, 23.246], [1.361, 8.364, 17.119], [4.654, 10.281, 18.593], [0.467, 10.213, 23.174], [7.369, 2.814, 19.622], [1.844, 10.209, 21.707], [0.433, 8.457, 21.229], [2.959, 1.462, 21.42], [3.277, 10.206, 23.232], [6.904, 3.703, 14.394], [0.936, 8.57, 19.023], [4.467, 4.902, 19.183], [5.952, 4.6, 17.943], [8.526, 6.716, 23.244], [9.679, 1.462, 22.814], [5.686, 1.469, 21.232], [1.84, 3.209, 21.72], [0.393, 8.721, 14.671], [5.715, 10.21, 23.178], [9.392, 4.265, 19.049], [7.092, 6.711, 21.716], [5.192, 10.434, 16.49], [8.207, 4.962, 21.437], [4.735, 2.11, 17.433], [3.277, 6.711, 23.242], [5.653, 8.36, 19.132], [7.094, 10.213, 21.715], [1.76, 10.256, 19.566], [9.628, 1.064, 18.315], [8.267, 10.095, 17.827], [1.094, 3.074, 19.483], [4.424, 8.456, 22.806], [1.839, 6.706, 21.719], [8.528, 10.212, 23.243], [6.216, 2.994, 16.227], [0.466, 6.713, 23.19], [7.091, 3.212, 21.722], [6.526, 8.883, 17.403], [5.373, 1.44, 15.1], [9.967, 3.703, 14.477], [5.148, 8.755, 15.334], [4.348, 6.936, 19.068], [8.632, 9.246, 16.082], [7.087, 6.783, 19.502], [10.169, 6.008, 17.481], [8.528, 3.211, 23.25], [5.715, 6.71, 23.183], [0.467, 3.208, 23.193], [2.956, 4.958, 21.434], [1.535, 6.717, 19.636], [7.596, 8.588, 13.75], [2.574, 1.649, 18.163], [5.475, 4.8, 13.927], [6.589, 7.506, 12.6], [2.489, 7.286, 12.653], [2.361, 2.801, 15.968], [6.519, 6.342, 14.143], [3.467, 1.73, 14.945], [7.783, 6.935, 11.344], [2.731, 4.673, 18.024], [2.481, 6.183, 15.453], [9.49, 8.347, 13.502], [2.662, 8.365, 15.058], [2.885, 4.583, 16.055], [6.878, 7.959, 15.426], [9.434, 6.712, 14.623], [3.202, 10.668, 16.064], [4.254, 2.946, 19.676], [4.628, 4.205, 15.45]]}, "notes_on_the_results": {"known_limit": "Where our DFT code holds a lanthanide's 4f shell in the core, it uses pslibrary's PAW files with an added f projector. That projector was set by agreement with VASP, so a repeat in VASP isn't wholly independent. "}, "run_times": ["melt and quench of 2 cells with the learned potential PET-MAD, 64 runs (164 atoms): 2,189 to 5,315 s each on 4 vCPUs (AMD EPYC, Intel Xeon).", "r²SCAN relaxation in our DFT code, 127 runs (164 atoms): 112 to 1,288 s each on 16 vCPUs (AMD EPYC, Intel Xeon).", "HSE06 single point in our DFT code, 4 runs (164 atoms): 423 to 804 s each on 16 vCPUs (AMD EPYC, Intel Xeon).", "r²SCAN relaxation in our DFT code (164 atoms): 599 s on 16 vCPUs (AMD EPYC)."]}